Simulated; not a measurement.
{"formula": "La2MnRh3Sb4", "space_group": "P-4m2", "property": "Mössbauer parameters", "of": {"nucleus": "121Sb"}, "method": {"name": "r²SCAN", "program": "our DFT code", "known_error": "In our tests its isomer shifts missed 16 measured ones by 0.5 mm/s on average, and its quadrupole couplings missed 83 measured ones of various elements, three of them Sb's, by 10% in the median."}, "notes": ["The parameters are for atoms at rest. Velocities are for the γ ray of 37.13 keV. The coupling is eQVzz, for the ground level's tabulated quadrupole moment Q of −543 mb (Stone, IAEA, INDC(NDS)-0833, 2021). A site's number counts its element's sites in the structure's order.", "The hyperfine field rests on the calculated magnetic order, leaves out its orbital and dipolar parts, and isn't given as a value. At Sb in Pd₂MnSb it was 15% too large (Phys. Rev. C 13, OSTI 7362589).", "The isomer shift is against InSb, from the density at the nucleus by a straight line that is fitted to the measured shifts of 16 sites. In our tests that line put InSb itself at +0.47 mm/s, and not at zero. How well it ranks similar crystals hasn't been tested.", "Spin–orbit coupling is left out, which can move the gradients at and beside Sb. In our tests it moved some heavy elements' by next to nothing, and Bi's in Bi₂Se₃ by over half.", "The gradients are those of the magnetic state, whose order, uneven filling of the orbitals or slight distortion can give a site a gradient or an asymmetry that the structure's symmetry forbids.", "The remaining notes are on the crystal's structure and ground state.", "r²SCAN can give a metal moments that are too large, or that the real one lacks, and can choose the wrong order."], "values": {"sites": {"Sb1": {"isomer_shift_mm_per_s": 1.33, "quadrupole_coupling_mm_per_s": 7.0, "Vzz_1e21_V_per_m2": -16.0, "asymmetry": 0, "Vzz_axis": "along c", "contact_hyperfine_field_T": null}, "Sb2": {"isomer_shift_mm_per_s": 1.46, "quadrupole_coupling_mm_per_s": 6.93, "Vzz_1e21_V_per_m2": -15.8, "asymmetry": 0, "Vzz_axis": "along c", "contact_hyperfine_field_T": null}, "Sb3": {"isomer_shift_mm_per_s": 2.13, "quadrupole_coupling_mm_per_s": 1.12, "Vzz_1e21_V_per_m2": -2.56, "asymmetry": 0.26, "Vzz_axis": "at right angles to c", "contact_hyperfine_field_T": null}}, "mean_isomer_shift_mm_per_s": 1.76}, "structure": {"cell": {"a": 4.56, "c": 10.695}, "sites": [["La", "2g", 0, 0.5, 0.2535], ["Mn", "1a", 0, 0, 0], ["Rh", "1b", 0.5, 0.5, 0], ["Rh", "2g", 0, 0.5, 0.6183], ["Sb", "1c", 0.5, 0.5, 0.5], ["Sb", "1d", 0, 0, 0.5], ["Sb", "2g", 0, 0.5, 0.8633]], "relaxed_in": "r²SCAN", "starting_structure": "a calculated one from the Alexandria database"}, "ground_state": {"method": "r²SCAN", "program": "our DFT code", "energy_above_hull_meV_per_atom": 47, "magnetic_order": "ferromagnetic"}, "repeats": [{"of": "a Mössbauer calculation", "report": ["Where the record gives no value, any figure that this repeat has for it isn't a value either.", "Mössbauer parameters of ¹²¹Sb, by VASP in r²SCAN, for the crystal at rest. Every atom is held where it was in our DFT code's calculation of the quadrupole splitting.", "Sb1: quadrupole coupling eQVzz +6.70 mm/s, from Vzz = −15.3 along c and η = 0.", "Sb2: quadrupole coupling eQVzz +6.65 mm/s, from Vzz = −15.2 along c and η = 0.", "Sb3: quadrupole coupling eQVzz +1.25 mm/s, from Vzz = −2.84 at right angles to c and η = 0.36.", "Vzz is in 10²¹ V/m², and the coupling is for Q = −543 mb.", "Spin–orbit coupling is left out, which can move the gradients at and beside Sb.", "By ABINIT in r²SCAN, with every atom held where it was in our DFT code's calculation, the isomer shift of ¹²¹Sb is +1.41 mm/s at Sb1, +1.54 mm/s at Sb2 and +2.26 mm/s at Sb3, with a mean of +1.86. ABINIT freezes the core electrons, so it has a straight-line calibration of its own, which misses 16 measured sites by 0.62 mm/s on average.", "ABINIT's shift is for our DFT code's structure, and comes from a line of its own, fitted to nearly the same measured crystals. The number of sites follows from the structure, which the repeat holds, so it isn't checked."]}], "notes_on_the_results": {"notes": ["At Sb1 the calculation gives a contact hyperfine field of −5.0 T, counted as positive along the crystal's net spin moment.", "At Sb2 the calculation gives a contact hyperfine field of −0.7 T, counted as positive along the crystal's net spin moment.", "At Sb3 the calculation gives a contact hyperfine field of −3.3 T, counted as positive along the crystal's net spin moment.", "By Löwdin's projections, Sb1's valence shell holds 1.53 s and 3.35 p electrons, of which the p orbital along the axis of Vzz holds 1.25 electrons, and the two across it 1.05 each on average; Sb2's valence shell holds 1.52 s and 3.35 p electrons, of which the p orbital along the axis of Vzz holds 1.25 electrons, and the two across it 1.05 each on average; Sb3's valence shell holds 1.54 s and 3.75 p electrons, of which the p orbital along the axis of Vzz holds 1.30 electrons, and the two across it 1.23 each on average. These counts move charge from anions to cations, so they compare only between sites with like neighbours, and to about 0.03 electron. In our tests such counts followed large changes of a gradient, but not always those of about 10%. In a few test crystals an s electron was worth about −19 mm/s of shift, and a p electron +1."]}, "run_times": {"this_property": ["Our DFT code, r²SCAN single point with electric field gradients, 2 runs (10 atoms, spin-polarised): 45 s (784 k-points) and 2.0 min (1,800 k-points) on 16 vCPUs (AMD EPYC).", "Our DFT code, r²SCAN single point (10 atoms, 512 k-points, spin-polarised): 1.9 min on 16 vCPUs (Intel Xeon).", "Together these used 74 vCPU-minutes."]}}